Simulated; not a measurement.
{"formula": "BaTe3", "space_group": "P-42_1m", "property": "surface energy and band edges", "of": {"face": "(1 0 0)", "termination": "Te, with BaTe at 1.59 Å beneath it as cut"}, "method": {"name": "r²SCAN+rVV10 on a slab, with HSE06 for the band edges that are marked so", "program": "dft", "known_error": "In our tests on ten faces, ionisation energies were on average 0.4 eV off in HSE06 and 0.8 in r²SCAN, and up to 1.1 and 1.7 too low (MgO), and seven faces' affinities 0.3 and 0.4 eV off on average, and up to 0.9 and 1.2; the surface energy is untested."}, "notes": ["The band edges are the crystal's own, and leave out the face's states in the gap.", "The cut breaks 17.1 Ba–Te (3.61 to 4.02 Å) bonds per nm², for the two new faces together.", "The slab is bare and stoichiometric. A learned potential (PET-OMat) chose its cut and starting positions, from which r²SCAN+rVV10 relaxed it, with its middle held. A reconstruction may have been missed.", "The values leave out spin–orbit coupling.", "The remaining notes are on the crystal's structure and ground state.", "Without spin–orbit coupling, a narrow gap in r²SCAN+rVV10 of a compound of Sb, Te, Hg or Tl can be too wide as well as too narrow."], "structure": {"cell": {"a": 7.967, "c": 4.415}, "sites": [["Ba", "2a", 0, 0, 0], ["Te", "2c", 0, 0.5, 0.1175], ["Te", "4e", 0.2001, 0.7001, 0.4961]], "relaxed_in": "r²SCAN+rVV10", "starting_structure": "a calculated one from the Materials Project", "slab": {"atoms": 24, "thickness_A": 23.9, "surface_cell": {"a": 4.42, "b": 7.97, "gamma": 90.0}}}, "values": {"surface_energy_J_per_m2": 0.42, "ionisation_energy_eV": 5.44, "electron_affinity_eV": 4.34, "ionisation_energy_hse06_eV": 5.67, "electron_affinity_hse06_eV": 4.17, "gap_at_face_eV": 0.95, "filled_surface_states_above_valence_top_eV": 0.15, "tensile_surface_stress_averaged_over_directions_N_per_m": 0.4, "outer_atoms_move_out_from_slab_middle_A": {"Te": 0.06}}, "ground_state": {"method": "r²SCAN+rVV10", "program": "dft", "energy_above_hull_meV_per_atom": 0, "magnetic_order": "none"}, "run_times": {"this_property": ["The learned potential PET-OMat, first guess at the structure, which DFT may not use (8 atoms): 10 s on 4 vCPUs (AMD EPYC).", "The learned potential PET-OMat, screening and relaxations of candidate slabs, 3 runs (at most 128 atoms): from 57 s (1 face) to 4.0 min (11 faces) on 16 vCPUs (AMD EPYC), summing to 6.1 min.", "r²SCAN+rVV10 relaxation in a fixed cell, 7 runs (cell with vacuum): from 19 s (16 atoms, 12 k-points, 6 steps) to 57 s (64 atoms, 4 k-points, 4 steps) on 16 vCPUs (AMD EPYC), summing to 5.1 min.", "r²SCAN+rVV10 single point, 5 runs: from 12 s (8 atoms, 54 k-points) to 30 s (16 atoms, 30 k-points) on 4 vCPUs (AMD EPYC), summing to 98 s.", "r²SCAN+rVV10 single point, 11 runs: from 17 s (32 atoms, 4 k-points, cell with vacuum) to 3.4 min (64 atoms, 35 k-points, cell with vacuum) on 16 vCPUs (AMD EPYC), summing to 9.0 min.", "r²SCAN+rVV10 single point with band energies, 3 runs (cell with vacuum): from 65 s (24 atoms, 15 k-points, bands at 26 k-points) to 3.4 min (64 atoms, 6 k-points, bands at 14 k-points) on 16 vCPUs (AMD EPYC), summing to 6.5 min.", "r²SCAN+rVV10 single point with band energies, 2 runs (8 atoms, bands at 1 k-point): 13 s (45 k-points) and 15 s (54 k-points) on 4 vCPUs (AMD EPYC).", "HSE06 single point with band energies (8 atoms, 54 k-points, bands at 6 k-points): 32 s on 16 vCPUs (AMD EPYC).", "HSE06 single point, 3 runs (cell with vacuum): from 32 s (16 atoms, 6 k-points) to 3.7 min (48 atoms, 4 k-points) on 16 vCPUs (AMD EPYC), summing to 5.8 min.", "Together these used 9.0 vCPU-hours.", "These runs were for 5 cuts of its faces together."]}}